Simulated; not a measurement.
{"formula": "BaTa2O6", "space_group": "P-31m", "property": "phonon spectrum", "method": {"name": "harmonic phonons by finite displacements in r²SCAN", "program": "The DFT code for the forces and phonopy 4.13 for the interpolation, with our own scripts for the force constants and sums", "known_error": "In our tests of r²SCAN on insulators without moments, the highest optical frequency at Γ, without any longitudinal shift, was typically 1.3% from the measured one (91 crystals) and the entropy at 298 K 1.2% (62), with nine in ten within about 6 and 4%, but one soft polar mode was 30% too low."}, "notes": ["The force constants are from frozen waves at 8 distinct wavevectors, on a superlattice that is at least 15 Å across.", "The LO–TO splitting is from Born charges and ε∞ found by perturbation theory with r²SCAN.", "The sums over the modes are given whether or not the crystal survives to each temperature, and leave out anharmonicity and thermal expansion.", "An instability between the calculated wavevectors could be missed, as could a weak one to a uniform strain.", "The Debye temperature is that of a Debye spectrum with the same mean frequency, and can lie far from the usual one, which rests on the sound waves.", "The dispersion's lines are in the reciprocal axes of the conventional cell, and run from Γ up to the wave that doubles the primitive cell. A point with * is interpolated, which is least sure for the lowest branches, and can make a real mode imaginary. At ζ = 0 the longitudinal modes have their shift for that direction.", "The values leave out spin–orbit coupling.", "The remaining notes are on the crystal's structure and ground state.", "In a wide-gap oxide of Ti, V, Nb, Ta, Mo or W, the gap in r²SCAN is typically 0 to 15% below the measured edge of absorption, by our tests."], "values": {"has_imaginary_modes": false, "highest_frequency_cm-1": 776, "optical_frequencies_at_gamma_cm-1": [18, 84, 84, 99, 176, 176, 218, 229, 246, 246, 293, 293, 422, 422, 501, 501, 508, 537, 542, 542, 644, 644, 716, 774], "frequencies_at_zone_boundary_cm-1": {"L": [22, 44, 76, 81, 94, 109, 150, 162, 176, 201, 211, 214, 250, 292, 351, 424, 498, 499, 506, 513, 557, 572, 626, 633, 662, 737, 758], "A": [25, 46, 46, 71, 71, 73, 137, 161, 161, 209, 231, 244, 244, 297, 297, 434, 434, 511, 514, 514, 542, 542, 634, 634, 666, 715, 773], "M": [35, 53, 57, 76, 92, 108, 154, 169, 183, 201, 208, 220, 256, 284, 346, 424, 480, 490, 515, 538, 538, 561, 641, 642, 668, 742, 764]}, "dispersion_cm-1": {"(ζ, 0, 0)": {"ζ = 0": [0, 0, 0, 18, 84, 93, 99, 176, 176, 218, 229, 246, 246, 293, 344, 422, 499, 501, 508, 537, 542, 542, 644, 644, 702, 716, 774], "ζ = 1/4*": [20, 44, 53, 75, 81, 100, 100, 165, 190, 216, 231, 233, 248, 282, 346, 428, 477, 511, 524, 529, 535, 551, 643, 645, 677, 734, 771], "ζ = 1/2": [35, 53, 57, 76, 92, 108, 154, 169, 183, 201, 208, 220, 256, 284, 346, 424, 480, 490, 515, 538, 538, 561, 641, 642, 668, 742, 764]}, "(ζ, ζ, 0)": {"ζ = 0": [0, 0, 0, 18, 84, 93, 99, 176, 176, 218, 229, 246, 246, 293, 344, 422, 499, 501, 508, 537, 542, 542, 644, 644, 702, 716, 774], "ζ = 1/3*": [53, 53, 77, 80, 80, 102, 171, 171, 174, 197, 197, 262, 268, 268, 343, 386, 476, 476, 541, 546, 546, 552, 644, 644, 659, 754, 754], "ζ = 1/2": [35, 53, 57, 76, 92, 108, 154, 169, 183, 201, 208, 220, 256, 284, 346, 424, 480, 490, 515, 538, 538, 561, 641, 642, 668, 742, 764]}, "(0, 0, ζ)": {"ζ = 0": [0, 0, 0, 18, 84, 84, 137, 176, 176, 222, 229, 246, 246, 293, 293, 422, 422, 501, 501, 508, 542, 542, 644, 644, 667, 716, 774], "ζ = 1/4*": [22, 35, 35, 52, 81, 81, 138, 167, 167, 214, 232, 244, 244, 297, 297, 431, 431, 505, 506, 506, 540, 540, 639, 639, 667, 714, 776], "ζ = 1/2": [25, 46, 46, 71, 71, 73, 137, 161, 161, 209, 231, 244, 244, 297, 297, 434, 434, 511, 514, 514, 542, 542, 634, 634, 666, 715, 773]}}, "density_of_states": {"bin_width_cm-1": 40, "percent_of_modes": [2, 13, 8, 3, 9, 8, 6, 3, 4, 0, 3, 2, 8, 10, 2, 4, 6, 1, 4, 3]}, "mean_frequency_cm-1": 349, "mean_frequency_by_element_cm-1": {"Ba": 85, "Ta": 170, "O": 452}, "debye_temperature_of_the_mean_frequency_K": 669, "widest_gap_cm-1": 31, "branch_groups": [{"branches": 15, "range_cm-1": [0, 351], "kinetic_energy_percent": {"O": 43, "Ta": 37, "Ba": 20}}, {"branches": 10, "range_cm-1": [382, 702], "kinetic_energy_percent": {"O": 96}}, {"branches": 2, "range_cm-1": [714, 776], "kinetic_energy_percent": {"O": 99}}], "zero_point_energy_meV_per_atom": 64.8, "vibrational_free_energy_meV_per_atom": {"50 K": 64, "100 K": 61, "200 K": 48, "298 K": 28, "600 K": -70, "1000 K": -256}, "vibrational_entropy_J_per_K_mol_atoms": {"50 K": 3.3, "100 K": 8.1, "200 K": 16.5, "298 K": 23.4, "600 K": 38.3, "1000 K": 50.4}, "isochoric_heat_capacity_J_per_K_mol_atoms": {"50 K": 4.9, "100 K": 9.2, "200 K": 15.3, "298 K": 19.0, "600 K": 23.1, "1000 K": 24.2}, "isochoric_specific_heat_at_298_K_J_per_g_K": 0.287, "mean_on_site_force_constant_N_per_m": {"Ba": 74, "Ta": 516, "O": 230}, "rms_displacement_along_one_axis_at_298_K_Å": {"Ba": 0.111, "Ta": 0.089, "O": 0.103}, "rms_displacement_along_one_axis_at_0_K_Å": {"Ba": 0.042, "Ta": 0.032, "O": 0.058}, "rms_displacement_by_axis_at_298_K_Å": {"Ba": {"c": 0.088, "perpendicular to c": 0.121}, "Ta": {"c": 0.115, "perpendicular to c": 0.072}, "O": {"c": 0.106, "perpendicular to c": 0.101}}}, "structure": {"cell": {"a": 5.351, "c": 5.679}, "sites": [["Ba", "1a", 0, 0, 0], ["Ta", "2d", "1/3", "2/3", 0.5], ["O", "6k", 0.3953, 0, 0.303]], "relaxed_in": "r²SCAN", "starting_structure": "a calculated one from the Alexandria database"}, "ground_state": {"method": "r²SCAN", "program": "dft", "energy_above_hull_meV_per_atom": 17, "magnetic_order": "none"}, "notes_on_the_results": {"notes": ["The optical frequencies at Γ are without the shift of the longitudinal modes, which takes none above the highest.", "The zone's boundary is listed only where a wave doubles the cell. The softest mode there has 49% of its kinetic energy on Ba, 36% on Ta and 15% on O, and moves the atoms mostly perpendicular to c. Ba moves furthest.", "The remaining notes are on the crystal's structure and ground state.", "The crystal lies 17 meV per atom above another structure of this formula, one built by analogy with a form of BaNb₂O₆, in space group Pbam."]}, "run_times": {"this_property": ["r²SCAN single point, 29 runs: from 10 s (9 atoms, 96 k-points) to 40 s (18 atoms, 48 k-points) on 4 vCPUs (AMD EPYC), summing to 12 min.", "r²SCAN single point, 25 runs: from 11 s (27 atoms, 32 k-points) to 67 s (54 atoms, 16 k-points) on 16 vCPUs, summing to 10 min.", "r²SCAN DFPT permittivity and Born charges with their ground state (9 atoms, 81 k-points, further k-points of its own for the field's response): 15 s on 4 vCPUs (AMD EPYC).", "phonopy, phonon spectrum and thermal properties from given force constants (9 atoms): 3 s on 4 vCPUs (AMD EPYC).", "phonopy, phonon density of states from given force constants (9 atoms): 2 s on 4 vCPUs (AMD EPYC).", "phonopy, phonon dispersion from given force constants (9 atoms): 2 s on 4 vCPUs (AMD EPYC).", "Together these used 3.6 vCPU-hours."]}}